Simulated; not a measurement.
{"formula": "Ti7Sn3O20", "space_group": "Cmmm", "property": "infrared spectrum", "method": {"name": "r²SCAN, from the harmonic vibrations at Γ and the Born charges", "program": "dft", "known_error": "In our tests of r²SCAN on 200 measured infrared and Raman lines of 41 crystals, half of the frequencies were within 1.6% and nine in ten within 7%, soft ones worst, but no intensity was compared with a measurement."}, "notes": ["By symmetry, the optical modes are 14Ag + 6B1g + 11B2g + 11B3g, seen in Raman spectra alone; 15B1u + 13B2u + 13B3u, seen in infrared spectra alone; and 4Au, seen in neither.", "Only a few kinds of bond are examined in naming a mode's motion, so it may also stretch others.", "The lines are at their harmonic, transverse frequencies, and a negative one is imaginary. Stability away from Γ wasn't calculated. Intensities are areas, averaged over directions and for a mole of the formula as it's written. A relative one has the largest as 100, and is null where symmetry forbids the line. Brackets give the direction of the field that is absorbed. Only the main shares of the kinetic energy are given.", "The values leave out spin–orbit coupling.", "The remaining notes are on the crystal's structure and ground state.", "The gap in r²SCAN is typically 20 to 30% too narrow, by our tests."], "caution": "Some of these results are doubtful; see the notes after them.", "values": {"infrared_active_lines": 41, "strongest_line_cm-1": null, "as_calculated_for_the_unstable_structure": {"strongest_line_cm-1": 147, "its_intensity_km_per_mol": 10814, "total_intensity_km_per_mol": 57207, "highest_polar_longitudinal_frequency_cm-1": 788, "lines": [{"frequency_cm-1": -78, "symmetry": "B2u (∥ b)", "relative_intensity": 38, "raman_active": false, "kinetic_energy": "Ti 87%", "motion": "stretches Ti–O"}, {"frequency_cm-1": -75, "symmetry": "B3u (∥ a)", "relative_intensity": 0, "raman_active": false, "kinetic_energy": "Ti 98%", "motion": "stretches Ti–O"}, {"frequency_cm-1": -42, "symmetry": "B2g", "relative_intensity": null, "raman_active": true, "kinetic_energy": "Ti 99%"}, {"frequency_cm-1": -41, "symmetry": "B3g", "relative_intensity": null, "raman_active": true, "kinetic_energy": "Ti 100%"}, {"frequency_cm-1": 85, "symmetry": "B2g", "relative_intensity": null, "raman_active": true, "kinetic_energy": "Sn 49%, Ti 37%"}, {"frequency_cm-1": 94, "symmetry": "B3g", "relative_intensity": null, "raman_active": true, "kinetic_energy": "Sn 70%"}, {"frequency_cm-1": 95, "symmetry": "B2u (∥ b)", "relative_intensity": 9, "raman_active": false, "kinetic_energy": "Sn 60%, Ti 23%, O 16%"}, {"frequency_cm-1": 97, "symmetry": "B3u (∥ a)", "relative_intensity": 1, "raman_active": false, "kinetic_energy": "Sn 69%, O 18%"}, {"frequency_cm-1": 130, "symmetry": "B1u (∥ c)", "relative_intensity": 15, "raman_active": false, "kinetic_energy": "Ti 53%, Sn 41%"}, {"frequency_cm-1": 140, "symmetry": "B1g", "relative_intensity": null, "raman_active": true, "kinetic_energy": "O 100%"}, {"frequency_cm-1": 147, "symmetry": "B3u (∥ a)", "relative_intensity": 100, "raman_active": false, "kinetic_energy": "Ti 58%, O 41%", "motion": "stretches Ti–O"}, {"frequency_cm-1": 170, "symmetry": "Au", "relative_intensity": null, "raman_active": false, "kinetic_energy": "O 100%"}, {"frequency_cm-1": 174, "symmetry": "B2u (∥ b)", "relative_intensity": 82, "raman_active": false, "kinetic_energy": "O 55%, Ti 27%, Sn 19%"}, {"frequency_cm-1": 177, "symmetry": "B1g", "relative_intensity": null, "raman_active": true, "kinetic_energy": "O 100%"}, {"frequency_cm-1": 187, "symmetry": "Ag", "relative_intensity": null, "raman_active": true, "kinetic_energy": "Sn 69%, O 20%"}, {"frequency_cm-1": 193, "symmetry": "B1u (∥ c)", "relative_intensity": 26, "raman_active": false, "kinetic_energy": "Ti 42%, Sn 35%, O 23%"}, {"frequency_cm-1": 201, "symmetry": "B3u (∥ a)", "relative_intensity": 2, "raman_active": false, "kinetic_energy": "O 82%"}, {"frequency_cm-1": 219, "symmetry": "B2u (∥ b)", "relative_intensity": 3, "raman_active": false, "kinetic_energy": "Ti 46%, O 31%, Sn 23%"}, {"frequency_cm-1": 223, "symmetry": "B3g", "relative_intensity": null, "raman_active": true, "kinetic_energy": "O 89%"}, {"frequency_cm-1": 229, "symmetry": "B3u (∥ a)", "relative_intensity": 7, "raman_active": false, "kinetic_energy": "Sn 54%, O 31%"}, {"frequency_cm-1": 231, "symmetry": "B1u (∥ c)", "relative_intensity": 70, "raman_active": false, "kinetic_energy": "Ti 65%, O 34%", "motion": "stretches Ti–O"}, {"frequency_cm-1": 232, "symmetry": "B2g", "relative_intensity": null, "raman_active": true, "kinetic_energy": "Ti 64%, O 27%", "motion": "stretches Ti–O"}, {"frequency_cm-1": 248, "symmetry": "B2u (∥ b)", "relative_intensity": 3, "raman_active": false, "kinetic_energy": "O 67%, Sn 28%"}, {"frequency_cm-1": 252, "symmetry": "B2g", "relative_intensity": null, "raman_active": true, "kinetic_energy": "O 67%, Sn 22%"}, {"frequency_cm-1": 257, "symmetry": "Au", "relative_intensity": null, "raman_active": false, "kinetic_energy": "O 100%"}, {"frequency_cm-1": 257, "symmetry": "B1g", "relative_intensity": null, "raman_active": true, "kinetic_energy": "O 100%"}, {"frequency_cm-1": 260, "symmetry": "B3g", "relative_intensity": null, "raman_active": true, "kinetic_energy": "Ti 89%"}, {"frequency_cm-1": 268, "symmetry": "Ag", "relative_intensity": null, "raman_active": true, "kinetic_energy": "Ti 72%, O 15%"}, {"frequency_cm-1": 283, "symmetry": "B1u (∥ c)", "relative_intensity": 69, "raman_active": false, "kinetic_energy": "O 46%, Sn 32%, Ti 21%"}, {"frequency_cm-1": 297, "symmetry": "B3g", "relative_intensity": null, "raman_active": true, "kinetic_energy": "O 98%"}, {"frequency_cm-1": 299, "symmetry": "B2g", "relative_intensity": null, "raman_active": true, "kinetic_energy": "O 98%"}, {"frequency_cm-1": 306, "symmetry": "B3u (∥ a)", "relative_intensity": 1, "raman_active": false, "kinetic_energy": "O 97%"}, {"frequency_cm-1": 317, "symmetry": "B2u (∥ b)", "relative_intensity": 2, "raman_active": false, "kinetic_energy": "O 97%"}, {"frequency_cm-1": 326, "symmetry": "B3u (∥ a)", "relative_intensity": 2, "raman_active": false, "kinetic_energy": "Ti 68%, O 26%"}, {"frequency_cm-1": 329, "symmetry": "B3g", "relative_intensity": null, "raman_active": true, "kinetic_energy": "Ti 78%"}, {"frequency_cm-1": 337, "symmetry": "B1g", "relative_intensity": null, "raman_active": true, "kinetic_energy": "O 100%"}, {"frequency_cm-1": 340, "symmetry": "B2g", "relative_intensity": null, "raman_active": true, "kinetic_energy": "Ti 73%"}, {"frequency_cm-1": 341, "symmetry": "B1u (∥ c)", "relative_intensity": 2, "raman_active": false, "kinetic_energy": "Ti 58%, O 22%, Sn 19%"}, {"frequency_cm-1": 347, "symmetry": "Au", "relative_intensity": null, "raman_active": false, "kinetic_energy": "O 100%"}, {"frequency_cm-1": 350, "symmetry": "B2u (∥ b)", "relative_intensity": 0, "raman_active": false, "kinetic_energy": "Ti 61%, O 34%"}, {"frequency_cm-1": 361, "symmetry": "B3u (∥ a)", "relative_intensity": 3, "raman_active": false, "kinetic_energy": "Ti 57%, O 31%"}, {"frequency_cm-1": 364, "symmetry": "B2u (∥ b)", "relative_intensity": 5, "raman_active": false, "kinetic_energy": "Ti 59%, O 29%"}, {"frequency_cm-1": 365, "symmetry": "B1u (∥ c)", "relative_intensity": 4, "raman_active": false, "kinetic_energy": "Ti 77%, Sn 20%"}, {"frequency_cm-1": 376, "symmetry": "Ag", "relative_intensity": null, "raman_active": true, "kinetic_energy": "Ti 71%, O 22%"}, {"frequency_cm-1": 377, "symmetry": "B2g", "relative_intensity": null, "raman_active": true, "kinetic_energy": "O 96%", "motion": "stretches Ti–O"}, {"frequency_cm-1": 396, "symmetry": "B3g", "relative_intensity": null, "raman_active": true, "kinetic_energy": "O 91%", "motion": "stretches Ti–O"}, {"frequency_cm-1": 396, "symmetry": "B2g", "relative_intensity": null, "raman_active": true, "kinetic_energy": "O 91%", "motion": "stretches Ti–O"}, {"frequency_cm-1": 402, "symmetry": "Au", "relative_intensity": null, "raman_active": false, "kinetic_energy": "O 100%"}, {"frequency_cm-1": 403, "symmetry": "B3u (∥ a)", "relative_intensity": 0, "raman_active": false, "kinetic_energy": "O 88%", "motion": "stretches Ti–O"}, {"frequency_cm-1": 407, "symmetry": "B1g", "relative_intensity": null, "raman_active": true, "kinetic_energy": "O 100%"}, {"frequency_cm-1": 410, "symmetry": "Ag", "relative_intensity": null, "raman_active": true, "kinetic_energy": "Ti 81%, O 19%", "motion": "stretches Ti–O"}, {"frequency_cm-1": 413, "symmetry": "B2u (∥ b)", "relative_intensity": 2, "raman_active": false, "kinetic_energy": "O 75%, Ti 24%", "motion": "stretches Ti–O"}, {"frequency_cm-1": 424, "symmetry": "B1g", "relative_intensity": null, "raman_active": true, "kinetic_energy": "O 100%"}, {"frequency_cm-1": 438, "symmetry": "B2g", "relative_intensity": null, "raman_active": true, "kinetic_energy": "O 100%", "motion": "stretches Ti–O"}, {"frequency_cm-1": 446, "symmetry": "B3g", "relative_intensity": null, "raman_active": true, "kinetic_energy": "O 100%", "motion": "stretches Ti–O"}, {"frequency_cm-1": 453, "symmetry": "B1u (∥ c)", "relative_intensity": 3, "raman_active": false, "kinetic_energy": "O 96%", "motion": "stretches Ti–O"}, {"frequency_cm-1": 463, "symmetry": "B3u (∥ a)", "relative_intensity": 11, "raman_active": false, "kinetic_energy": "O 86%", "motion": "stretches Ti–O"}, {"frequency_cm-1": 465, "symmetry": "B3g", "relative_intensity": null, "raman_active": true, "kinetic_energy": "O 100%", "motion": "stretches Ti–O and Sn–O"}, {"frequency_cm-1": 468, "symmetry": "B2g", "relative_intensity": null, "raman_active": true, "kinetic_energy": "O 99%", "motion": "stretches Sn–O"}, {"frequency_cm-1": 471, "symmetry": "B2u (∥ b)", "relative_intensity": 17, "raman_active": false, "kinetic_energy": "O 70%, Ti 27%", "motion": "stretches Ti–O"}, {"frequency_cm-1": 475, "symmetry": "B3u (∥ a)", "relative_intensity": 7, "raman_active": false, "kinetic_energy": "O 79%, Ti 20%", "motion": "stretches Ti–O"}, {"frequency_cm-1": 477, "symmetry": "B2u (∥ b)", "relative_intensity": 1, "raman_active": false, "kinetic_energy": "O 98%", "motion": "stretches Sn–O"}, {"frequency_cm-1": 483, "symmetry": "B1u (∥ c)", "relative_intensity": 0, "raman_active": false, "kinetic_energy": "O 97%", "motion": "stretches Ti–O"}, {"frequency_cm-1": 484, "symmetry": "B3g", "relative_intensity": null, "raman_active": true, "kinetic_energy": "O 96%", "motion": "stretches Ti–O"}, {"frequency_cm-1": 499, "symmetry": "Ag", "relative_intensity": null, "raman_active": true, "kinetic_energy": "O 93%", "motion": "stretches Ti–O"}, {"frequency_cm-1": 512, "symmetry": "B3u (∥ a)", "relative_intensity": 5, "raman_active": false, "kinetic_energy": "O 95%", "motion": "stretches Sn–O"}, {"frequency_cm-1": 517, "symmetry": "B3g", "relative_intensity": null, "raman_active": true, "kinetic_energy": "O 95%", "motion": "stretches Sn–O"}, {"frequency_cm-1": 520, "symmetry": "B2u (∥ b)", "relative_intensity": 10, "raman_active": false, "kinetic_energy": "O 95%", "motion": "stretches Sn–O"}, {"frequency_cm-1": 545, "symmetry": "Ag", "relative_intensity": null, "raman_active": true, "kinetic_energy": "O 95%", "motion": "stretches Ti–O"}, {"frequency_cm-1": 567, "symmetry": "B1u (∥ c)", "relative_intensity": 0, "raman_active": false, "kinetic_energy": "O 97%", "motion": "stretches Ti–O and Sn–O"}, {"frequency_cm-1": 569, "symmetry": "B1u (∥ c)", "relative_intensity": 0, "raman_active": false, "kinetic_energy": "O 96%", "motion": "stretches Ti–O"}, {"frequency_cm-1": 574, "symmetry": "B2g", "relative_intensity": null, "raman_active": true, "kinetic_energy": "O 94%", "motion": "stretches Sn–O and Ti–O"}, {"frequency_cm-1": 576, "symmetry": "Ag", "relative_intensity": null, "raman_active": true, "kinetic_energy": "O 96%", "motion": "stretches Ti–O"}, {"frequency_cm-1": 576, "symmetry": "B3u (∥ a)", "relative_intensity": 18, "raman_active": false, "kinetic_energy": "O 92%", "motion": "stretches Sn–O and Ti–O"}, {"frequency_cm-1": 583, "symmetry": "B2u (∥ b)", "relative_intensity": 9, "raman_active": false, "kinetic_energy": "O 93%", "motion": "stretches Sn–O and Ti–O"}, {"frequency_cm-1": 586, "symmetry": "B1u (∥ c)", "relative_intensity": 0, "raman_active": false, "kinetic_energy": "O 98%", "motion": "stretches Sn–O and Ti–O"}, {"frequency_cm-1": 587, "symmetry": "Ag", "relative_intensity": null, "raman_active": true, "kinetic_energy": "O 99%", "motion": "stretches Ti–O and Sn–O"}, {"frequency_cm-1": 596, "symmetry": "Ag", "relative_intensity": null, "raman_active": true, "kinetic_energy": "O 94%", "motion": "stretches Sn–O"}, {"frequency_cm-1": 689, "symmetry": "B1u (∥ c)", "relative_intensity": 0, "raman_active": false, "kinetic_energy": "O 85%", "motion": "stretches Ti–O"}, {"frequency_cm-1": 698, "symmetry": "Ag", "relative_intensity": null, "raman_active": true, "kinetic_energy": "O 80%, Ti 16%", "motion": "stretches Ti–O"}, {"frequency_cm-1": 710, "symmetry": "B1u (∥ c)", "relative_intensity": 0, "raman_active": false, "kinetic_energy": "O 99%", "motion": "stretches Ti–O"}, {"frequency_cm-1": 711, "symmetry": "Ag", "relative_intensity": null, "raman_active": true, "kinetic_energy": "O 99%", "motion": "stretches Ti–O and Sn–O"}, {"frequency_cm-1": 733, "symmetry": "Ag", "relative_intensity": null, "raman_active": true, "kinetic_energy": "O 69%, Ti 29%", "motion": "stretches Ti–O"}, {"frequency_cm-1": 746, "symmetry": "B1u (∥ c)", "relative_intensity": 0, "raman_active": false, "kinetic_energy": "O 69%, Ti 30%", "motion": "stretches Ti–O"}, {"frequency_cm-1": 769, "symmetry": "B1u (∥ c)", "relative_intensity": 0, "raman_active": false, "kinetic_energy": "O 97%", "motion": "stretches Ti–O"}, {"frequency_cm-1": 773, "symmetry": "Ag", "relative_intensity": null, "raman_active": true, "kinetic_energy": "O 99%", "motion": "stretches Ti–O"}, {"frequency_cm-1": 794, "symmetry": "Ag", "relative_intensity": null, "raman_active": true, "kinetic_energy": "O 100%", "motion": "stretches Ti–O"}]}}, "structure": {"cell": {"a": 6.573, "b": 6.572, "c": 15.153}, "sites": [["Ti", "2a", 0, 0, 0], ["Ti", "4k", 0, 0, 0.4005], ["Ti", "4l", 0, 0.5, 0.0971], ["Ti", "4l", 0, 0.5, 0.2982], ["Sn", "2c", 0.5, 0, 0.5], ["Sn", "4k", 0, 0, 0.2], ["O", "4g", 0.3055, 0, 0], ["O", "4j", 0, 0.1879, 0.5], ["O", "8n", 0, 0.1994, 0.0951], ["O", "8n", 0, 0.2005, 0.3036], ["O", "8o", 0.2998, 0, 0.3956], ["O", "8o", 0.312, 0, 0.1984]], "relaxed_in": "r²SCAN", "starting_structure": "a calculated one from the Materials Project"}, "ground_state": {"method": "r²SCAN", "program": "dft", "energy_above_hull_meV_per_atom": 37, "magnetic_order": "none"}, "notes_on_the_results": {"notes": ["The second strongest line, at 174 cm⁻¹, is 82% as strong as the strongest, so a small error could make them change places. No line or strength counts as a value, since the structure is unstable.", "The Born charges, as means over directions and each element's atoms, are 6.33 for Ti, 4.77 for Sn and −2.93 for O. A line's dipole needn't follow from the mean Born charges, since their principal values run from 4.48 to 7.20 for Ti and from −4.90 to −1.34 for O.", "An imaginary frequency means that in r²SCAN the crystal would distort along that vibration. Moving the atoms along the vibration at 78i cm⁻¹ would lower the space group to Amm2."]}, "run_times": {"this_property": ["r²SCAN DFPT Γ-point phonons, permittivity and Born charges with their ground state (30 atoms, 50 k-points, further k-points of its own for the field's response): 12 min on 4 vCPUs (Intel Xeon 6975P-C)."]}}